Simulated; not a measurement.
{"formula": "Pu2Rh2In", "space_group": "P4/mbm", "property": "relaxed structure and formation energy", "method": {"name": "r²SCAN", "program": "dft", "known_error": "On compounds of Pa to Cm in our tests, with or without rVV10, it missed over 50 measured formation enthalpies by 0.07 to 0.08 eV per atom and 147 volumes by 2.2% on average."}, "notes": ["A learned potential took the relaxation's first steps, and DFT finished it. No distortion of lower symmetry was looked for, except any that an order of spins or orbitals brings, so the crystal may be unstable against one.", "The hull is built from a list of measured and predicted phases of these elements, in the same method. Most of those were relaxed by a learned potential and then loosely by DFT, which in a few left the potential's cell as it was.", "In our tests the cohesive energies of 22 transition metals missed by 0.4 eV per atom on average, and a compound carries its elements' errors in proportion.", "In our tests the cohesive energies of Th to Cm missed by up to 1 eV per atom.", "The density takes Pu's mass number as 244.", "The states at the Fermi level are averaged over about 0.1 eV.", "Our list of phases has no other structure of this formula, so none was compared.", "A partly filled 5f shell has several states in r²SCAN, and a calculation can end in one that is up to 0.1 eV per atom above the lowest, with another gap and another ranking of the magnetic orders. In our tests, r²SCAN's volumes for metals with moments on plutonium ran from 6% too small to 10% too large.", "The moments on plutonium are the spins alone, without the orbital moment, which opposes the spin and is usually as large or larger. The real moments on plutonium, and their order, may be quite different, and in many such metals they vanish. With five 5f electrons plutonium's real moment is about 1 μB at most, and with six it is zero, so a larger spin here doesn't mean a larger real moment.", "Plutonium has no stable isotope, so this crystal is radioactive.", "DFT can miss strong correlation in the 5f bands of plutonium, so the real states at the Fermi level may be quite different.", "r²SCAN can give a metal moments that are too large, or that the real one lacks, and can choose the wrong order."], "caution": "Some of these results are doubtful; see the notes after them.", "values": {"formation_energy_eV_per_atom": -0.657, "energy_above_hull_meV_per_atom": 0, "cohesive_energy_eV_per_atom": 4.61, "band_gap_eV": 0.0, "states_at_fermi_level_per_eV_per_atom": 1.26, "unenhanced_sommerfeld_coefficient_mJ_per_K2_per_mol_of_atoms": 2.97, "density_g_per_cm3": 12.61, "volume_Å3_per_atom": 21.31, "magnetic_order": "ferromagnetic", "kind_of_order_is_decided_in_this_method": false, "net_moment_μB_per_formula_unit": 9.88, "formation_energy_with_spin_orbit_eV_per_atom": -0.683, "band_gap_with_spin_orbit_eV": 0.0, "states_at_fermi_level_with_spin_orbit_per_eV_per_atom": 1.63, "dimensions_of_bonding": 3, "is_polar": false, "nearest_neighbours_Å": {"Pu–Rh": 2.78, "Rh–In": 2.93}, "neighbours": {"Pu": "6 Rh (2 at 2.78 and 4 at 2.99 Å) and 4 In at 3.37 Å", "Rh": "6 Pu (2 at 2.78 and 4 at 2.99 Å), 1 Rh at 2.91 Å and 2 In at 2.93 Å", "In": "4 Rh at 2.93 Å, 8 Pu at 3.37 Å and 2 In at 3.74 Å"}, "shortest_distances_of_other_pairs_Å": {"Pu–Pu": 3.64}, "lowest_mixture_of_other_formulas": [{"formula": "PuRhIn", "space_group": "P-62m", "share_of_atoms": 0.6, "formation_energy_eV_per_atom": -0.664, "structure_is_by_analogy": true}, {"formula": "PuRh", "space_group": "Cmcm", "share_of_atoms": 0.4, "formation_energy_eV_per_atom": -0.628, "structure_is_by_analogy": true}], "energy_above_that_mixture_meV_per_atom": -8}, "structure": {"cell": {"a": 7.549, "c": 3.739}, "sites": [["Pu", "4g", 0.1705, 0.6705, 0], ["Rh", "4h", 0.3638, 0.8638, 0.5], ["In", "2b", 0, 0, 0.5]], "relaxed_in": "r²SCAN", "before_relaxation": {"source": "a calculated one from the Materials Project", "space_group": "P4/mbm", "cell": {"a": 7.567, "c": 3.71}, "sites": [["Pu", "4g", 0.1717, 0.6717, 0], ["Rh", "4h", 0.3649, 0.8649, 0.5], ["In", "2b", 0, 0, 0.5]]}}, "notes_on_the_results": {"notes": ["One compound that might be among its lowest competing phases, Pu₅Rh₄ (from the Materials Project, space group Pnma, with 36 atoms in its primitive cell), went uncalculated, so the energy above the hull may be too low.", "The values with spin–orbit coupling rest on a further run, with no atom moved and the spins started along c. All the others leave it out. With Pa to Cm we haven't tested the coupling's effect on the formation energy, which can differ much between functionals. The coupling's change in the states at the Fermi level is so large that it may come from a sharp peak in the density of states, and is then unreliable.", "The formation energy is relative to distorted δ-Pu (not its usual form, antiferromagnetic in r²SCAN, unlike the real metal), fcc Rh and tetragonal In.", "The relaxed crystal is itself among the listed phases, one from the Materials Project, and the Materials Project or the COD lists a sample in its space group.", "The magnetic order is undecided, since an order that lay near or below parallel spins in rougher runs has no final run on this structure."]}, "run_times": {"relaxation_and_ground_state": ["r²SCAN single point, 6 runs (10 atoms, spin-polarised): from 41 s (63 k-points) to 5.7 min (216 k-points, light settings) on 4 vCPUs (AMD EPYC), summing to 15 min.", "r²SCAN single point, 12 runs (spin-polarised): from 20 s to 6.0 min (both of those: 20 atoms, 108 k-points, light settings) on 16 vCPUs (AMD EPYC), summing to 25 min.", "r²SCAN single point (20 atoms, 108 k-points, spin-polarised, light settings): 7.2 min on 32 vCPUs (AMD EPYC).", "r²SCAN relaxation, 4 runs (spin-polarised): from 2.8 min (10 atoms, 180 k-points, 7 steps) to 14 min (20 atoms, 96 k-points, 12 steps) on 16 vCPUs (AMD EPYC), summing to 29 min.", "r²SCAN single point with band energies (10 atoms, 400 k-points, bands at 195 k-points, spin-polarised): 2.4 min on 16 vCPUs (AMD EPYC).", "r²SCAN single point with density of states (10 atoms, 108 k-points, 864-point k-mesh for the density of states, spin-polarised): 2.5 min on 16 vCPUs (AMD EPYC).", "r²SCAN+SOC single point with density of states (10 atoms, 108 k-points, 864-point k-mesh for the density of states): 8.3 min on 16 vCPUs (AMD EPYC).", "Together these used 23 vCPU-hours."]}}